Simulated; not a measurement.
{"formula": "ZrNF", "space_group": "R-3m", "property": "orbital make-up of the electronic states", "method": {"name": "r²SCAN, with Löwdin's projections of the states", "program": "our DFT code", "known_error": "In our tests on 61 crystals, our DFT code and VASP agreed within 0.05 eV on a centre and 1 point on a share nine times in ten, but another choice of orbitals often changes a share by 10 to 60% of itself, and typically moves a centre by 0.1 eV, or by 0.3 for an early metal's d and 0.7 for a metal's p."}, "notes": ["Our DFT code projects the states on free atoms' orbitals, made orthogonal by Löwdin's method, and our own script averages over energy, so counts and shares are approximate.", "A shell's centre is the mean energy of the middle 80% of its filled states, over all its element's atoms, and its marks are the means around their 10% and 90% points. Its count includes its share of the bonds, so a formally empty shell has one too.", "What a shell has below the lowest energy that is counted, as in the 2s bands of N, O and F, is left out, so its count can be short.", "Energies are from the valence-band top, and states are counted down to −12 eV. A shell may have gaps between its marks, so its centre is a mean and needn't be a level. Weight in a distant band can pull a mark far out, and the centre too.", "The shares of the highest filled and the lowest empty state are means over any states that are degenerate with them. Those within 0.3 eV can differ, since a flatter band nearby can outweigh that state.", "The rest of the states lies in shells that aren't named, such as most elements' outer s, or in no orbital, as between the atoms. Most metals' empty p shells aren't projected on, so their neighbours' counts and shares take in part of that weight.", "The remaining notes are on the crystal's structure and ground state.", "The gap in r²SCAN is typically 20 to 30% too narrow, by our tests."], "caution": "The crystal's structure or ground state is in some doubt; see the notes after the results.", "structure": {"cell": {"a": 3.651, "c": 18.371}, "sites": [["Zr", "6c", 0, 0, 0.2362], ["N", "6c", 0, 0, 0.1199], ["F", "6c", 0, 0, 0.3673]], "relaxed_in": "r²SCAN", "starting_structure": "a calculated one from the Alexandria database"}, "values": {"filled_shells": {"Zr 4d": {"electrons_per_atom": 1.9, "centre_eV": -3.11, "lower_mark_eV": -6.1, "upper_mark_eV": -1.0}, "N 2p": {"electrons_per_atom": 4.1, "centre_eV": -2.05, "lower_mark_eV": -4.0, "upper_mark_eV": -0.6}, "F 2p": {"electrons_per_atom": 5.6, "centre_eV": -5.34, "lower_mark_eV": -6.4, "upper_mark_eV": -3.2}}, "shares_within_0.3_eV_of_the_valence_band_top_percent": {"N 2p": 87, "Zr 4d": 8, "F 2p": 1, "the rest": 4}, "shares_within_0.3_eV_of_the_conduction_band_bottom_percent": {"Zr 4d": 86, "N 2p": 9, "F 2p": 2, "the rest": 2}, "shares_of_the_highest_filled_state_percent": {"N 2p": 90, "Zr 4d": 6, "F 2p": 1, "the rest": 4}, "shares_of_the_lowest_empty_state_percent": {"Zr 4d": 86, "N 2p": 8, "F 2p": 3, "the rest": 2}}, "ground_state": {"method": "r²SCAN", "program": "our DFT code", "energy_above_hull_meV_per_atom": 40, "magnetic_order": "none"}, "notes_on_the_results": {"notes": ["The remaining notes are on the crystal's structure and ground state.", "The crystal lies 40 meV per atom above another structure of this formula, one from the Materials Project in space group P2_1/c."]}, "run_times": {"this_property": ["Our DFT code, r²SCAN single point with density of states (6 atoms, 8×8×8 k-mesh, 18×18×18 k-mesh for the density of states): 10 s on 16 vCPUs (AMD EPYC)."]}}